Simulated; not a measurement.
{"formula": "MgAl2Te3Se", "space_group": "P1", "property": "Seebeck coefficient against doping and temperature", "of": {"carriers": "holes"}, "method": {"name": "Boltzmann equation at a constant relaxation time, on r²SCAN's bands with spin–orbit coupling and without rVV10", "program": "The DFT code and BoltzTraP2 26.3.1", "known_error": "In our only tests with gaps over 1 eV in r²SCAN, on three oxides and TiCoSb, whose gaps reach 2.2 eV, it fell short of all 14 measured coefficients, typically by a third."}, "notes": ["BoltzTraP2 interpolated the bands from 618 k-points that symmetry leaves distinct, and misses further points near the edges by about 2 meV.", "Each mass is that of one parabolic band with as many holes and the same conductivity or Seebeck coefficient.", "The values without an axis are for grains of all orientations side by side. In so low a symmetry the axes are the conductivity's principal ones, which are found anew at each doping and temperature.", "While one sign of carrier conducts, the coefficient depends on how the relaxation time changes with energy, and not on its length. The second set of values has scattering in proportion to the density of states, which in doped crystals missed measurements by more, nearly always falling short, and sometimes had the wrong sign.", "Doping only moves the Fermi level in the static crystal's bands, which is crude at 10²¹ per cm³. Phonon drag and polarons are left out, and whether the crystal can be so doped or so heated isn't calculated.", "The remaining notes are on the crystal's structure and ground state.", "The gap in r²SCAN+rVV10 is typically 20 to 30% too narrow, by our tests.", "With spin–orbit coupling a gap in r²SCAN+rVV10 is usually too narrow, so it needn't be nearer the real one than the gap without."], "values": {"net_doping_per_cm3": [1e+18, 1e+19, 1e+20, 1e+21], "seebeck_coefficient_microvolt_per_K": {"300 K": [528, 334, 175, 84], "600 K": [678, 480, 292, 132], "900 K": [741, 542, 347, 162]}, "seebeck_coefficient_with_scattering_by_density_of_states_microvolt_per_K": {"300 K": [427, 234, 73, 15], "600 K": [557, 360, 174, 48], "900 K": [638, 440, 247, 89]}, "seebeck_coefficient_by_axis_microvolt_per_K": {"best conducting": {"300 K": [532, 339, 178, 81], "600 K": [679, 482, 292, 130], "900 K": [739, 541, 345, 160]}, "second": {"300 K": [516, 322, 162, 85], "600 K": [667, 470, 282, 130], "900 K": [735, 537, 342, 161]}, "third": {"300 K": [575, 383, 221, 93], "600 K": [717, 520, 326, 147], "900 K": [767, 569, 371, 180]}}, "conductivity_over_relaxation_time_1e18_per_ohm_m_s": {"300 K": [0.032, 0.31, 2.7, 20], "600 K": [0.022, 0.22, 2.1, 16], "900 K": [0.016, 0.16, 1.6, 14]}, "conductivity_over_relaxation_time_by_axis_1e18_per_ohm_m_s": {"best conducting": {"300 K": [0.049, 0.48, 4.3, 32], "600 K": [0.035, 0.34, 3.3, 26], "900 K": [0.026, 0.26, 2.5, 22]}, "second": {"300 K": [0.04, 0.39, 3.2, 21], "600 K": [0.025, 0.25, 2.3, 18], "900 K": [0.018, 0.18, 1.8, 15]}, "third": {"300 K": [0.0056, 0.056, 0.57, 6.3], "600 K": [0.0056, 0.056, 0.56, 5.3], "900 K": [0.005, 0.049, 0.49, 4.5]}}, "fermi_level_below_the_valence_band_top_eV": {"300 K": [-0.09, -0.03, 0.05, 0.17], "600 K": [-0.26, -0.14, -0.02, 0.14], "900 K": [-0.47, -0.29, -0.11, 0.1]}, "conductivity_mass_in_electron_masses": {"300 K": [0.89, 0.91, 1.1, 1.4], "600 K": [1.3, 1.3, 1.4, 1.7], "900 K": [1.7, 1.7, 1.8, 2.1]}, "seebeck_mass_in_electron_masses": {"300 K": [1.3, 1.3, 1.7, 2.9], "600 K": [2.1, 2.1, 2.2, 2.6], "900 K": [2.3, 2.3, 2.3, 2.3]}, "highest_power_factor_over_relaxation_time_1e10_W_per_m_K2_s": {"300 K": 14, "600 K": 29, "900 K": 36}, "doping_at_that_power_factor_per_cm3": {"300 K": 8e+20, "600 K": 7e+20, "900 K": 8e+20}, "seebeck_coefficient_at_that_power_factor_microvolt_per_K": {"300 K": 93, "600 K": 155, "900 K": 177}, "with_a_coefficient_of_at_least_100_microvolt_per_K": {"highest_power_factor_over_relaxation_time_1e10_W_per_m_K2_s": {"300 K": 14}, "doping_at_that_power_factor_per_cm3": {"300 K": 7e+20}, "seebeck_coefficient_at_that_power_factor_microvolt_per_K": {"300 K": 100}}, "gap_of_these_bands_eV": 2.42}, "structure": {"cell": {"a": 6.065, "b": 6.126, "c": 7.12, "alpha": 115.15, "beta": 113.92, "gamma": 90.99}, "sites": [["Mg", "1a", 0, 0, 0], ["Al", "1a", 0.5259, 0.5261, 0.0039], ["Al", "1a", 0.7603, 0.286, 0.5198], ["Te", "1a", 0.1463, 0.1438, 0.7357], ["Te", "1a", 0.4037, 0.8854, 0.2825], ["Te", "1a", 0.9043, 0.4293, 0.2813], ["Se", "1a", 0.6249, 0.6222, 0.7473]], "relaxed_in": "r²SCAN+rVV10", "starting_structure": "a calculated one from the Open Quantum Materials Database"}, "ground_state": {"method": "r²SCAN+rVV10", "program": "dft", "energy_above_hull_meV_per_atom": 10, "magnetic_order": "none"}, "notes_on_the_results": {"notes": ["The bands have a gap of 2.42 eV, against a gap of 2.61 eV without spin–orbit coupling.", "Within 0.3 eV of their top, the valence bands have maxima at Γ (one valley), at Γ (one valley, 0.11 eV lower), at a point near k = (0.47, 0.46, −0.47) (one valley, in one spin–orbit branch, 0.12 eV lower), at the zone-boundary point k = (0.5, 0.5, −0.5) (one valley, in one spin–orbit branch, 0.14 eV lower) and further off at other points. Here k is in the reciprocal axes of the conventional cell. Valleys with a barrier of under 15 meV between them count as one. Where the coupling parts the spins, a valley that is named for a point may lie beside it.", "The highest power factor is sought among the dopings of 10¹⁷ to 10²¹ per cm³ that give the coefficient the carriers' own sign, and leave the Fermi level within 0.5 eV of the gap. At 300 K its coefficient is under 100 μV/K in size, so the carriers' own conduction of heat would leave a poor thermoelectric."]}, "run_times": {"this_property": ["r²SCAN single point, 2 runs (7 atoms): 12 s (48 k-points) and 35 s (180 k-points) on 4 vCPUs (AMD EPYC).", "r²SCAN single point with band energies (7 atoms, 48 k-points, bands at 197 k-points): 13 s on 16 vCPUs (AMD EPYC).", "r²SCAN single point with band energies, 2 runs (7 atoms, 48 k-points): 18 s (bands at 30 k-points) and 23 s (bands at 82 k-points) on 4 vCPUs (AMD EPYC).", "r²SCAN+SOC single point with band energies, 3 runs (7 atoms, 48 k-points): from 26 s (bands at 92 k-points) to 57 s (bands at 300 k-points) on 16 vCPUs (AMD EPYC), summing to 2.0 min.", "BoltzTraP2, band interpolation and Boltzmann transport (7 atoms, 18 bands, 618 irreducible k-points): 14 s on 4 vCPUs (AMD EPYC).", "BoltzTraP2, band interpolation and search for valleys (7 atoms, 18 bands, 618 irreducible k-points): 7 s on 4 vCPUs (AMD EPYC).", "Together these used 43 vCPU-minutes."]}}